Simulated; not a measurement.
{"formula": "Sc6MgZr", "space_group": "P4/mmm", "property": "magnetic moments under pressure", "method": {"name": "r²SCAN, from cells of slightly less and more volume with the shape and atoms relaxed, at 0 K", "program": "dft", "known_error": "In our tests of r²SCAN on three strongly magnetic metals, the net moment's fall with pressure was within 12% of the measured one in two of them, but three times too small in YFe₂, and in 29 crystals whose d ln m/d ln V was 1 or more, another meta-GGA found no magnetic order in half, and typically differed by a factor of two in the rest."}, "caution": "Some of these results are doubtful; see the notes after them.", "structure": {"cell": {"a": 4.635, "c": 9.108}, "sites": [["Sc", "1a", 0, 0, 0], ["Sc", "1b", 0, 0, 0.5], ["Sc", "4i", 0, 0.5, 0.2551], ["Mg", "1c", 0.5, 0.5, 0], ["Zr", "1d", 0.5, 0.5, 0.5]], "relaxed_in": "r²SCAN", "starting_structure": "a calculated one from the Alexandria database"}, "values": {"log_moment_slope_with_log_volume": null, "hydrostatic_bulk_modulus_GPa": 53.2}, "ground_state": {"method": "r²SCAN", "program": "dft", "energy_above_hull_meV_per_atom": 62, "magnetic_order": "antiferromagnetic", "kind_of_order_is_decided_in_this_method": false}, "notes_on_the_results": {"notes": ["With 2% less and more volume (steps of 0.02 in ln V), and the shape and atoms relaxed, in the same magnetic order, the pressure changes by +1.05 and −1.08 GPa, which is a bulk modulus of 53.2 GPa. Each 1% of volume changes a by 0.36% and c by 0.29%.", "The integral of the spin density's size, which is 0.47 μB per atom, changes by −19.56% when squeezed and by +2.71% when stretched, but some spins turn over, so no slope is given.", "Its elastic constants didn't settle whether the structure is mechanically stable, and these results are for it with its symmetry kept.", "The remaining notes are on the crystal's structure and ground state.", "The magnetic order is undecided, since the lowest states are too close to rank with confidence. DFT often gives a metal weak moments that the real one lacks, so this one's may not be real."]}, "run_times": {"this_property": ["r²SCAN relaxation in a fixed cell, 7 runs (16 atoms, 256 k-points, spin-polarised): from 77 s (1 step) to 3.5 min (3 steps) on 16 vCPUs, summing to 15 min."]}}